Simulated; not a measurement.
{"property": "migration barrier of a dopant or an impurity", "host": "Ti", "host_structure": "hcp", "guest": "Mg", "defect": "Mg on a site of Ti, paired with a vacancy of Ti", "definition": "The highest point of the lowest path that was found on which the guest can travel without end in at least one direction, counted from the defect's lowest form (a form is a relaxed local minimum). As for diffusion in equilibrium, the path needn't pass through that form, though a guest that starts there has to get out of it first. Only paths on which the vacancy stays within 4.2 Å of the guest's site count, so the path has any way that the vacancy needs round the guest as well as their exchange. It leaves out the energy to form the vacancy.", "method": "Plane-wave PAW DFT in our DFT code, on the host's r²SCAN lattice, with the supercell fixed and all atoms free. Forms were relaxed from many starts and joined by climbing-image elastic bands, in r²SCAN at 420 eV, in 96 sites with 2×2×2 k-points. In all it took 9 relaxations and 18 bands in r²SCAN. r²SCAN's barrier is from single points on the deciding structures, at 520 eV with 4×4×3 k-points. It has no spin polarisation. There is no zero-point, thermal, spin–orbit or added dispersion term.", "known_errors": "r²SCAN missed 10 measured activation energies of solutes in Cu and Al by 0.23 eV on average (at worst 0.56 too low). No other host was checked. The search can miss a lower form or path. A second one, with other random starts and twice the effort, moved 3 of 97 barriers by over 0.1 eV. VASP, on the same structures, came within 0.02 eV of 18 r²SCAN barriers of closed-shell defects in hosts with a gap, on average, and 0.11 at worst.", "migration_barrier_eV": {"r2SCAN": 0.68}, "r2SCAN_barrier_is_for_travel": "within the (0 0 1) plane", "highest_hop_in_which_the_guest_moves": {"top_over_the_lowest_form_eV": {"r2SCAN": 0.64}, "top_over_its_own_lower_end_in_r2SCAN_as_relaxed_eV": 0.61}, "diffusion_by_thermal_vacancies": {"about": "The activation energy is the formation energy, less the binding (positive if they attract), plus the migration barrier, all in r²SCAN.", "r2SCAN_vacancy_formation_eV": 2.34, "r2SCAN_binding_of_the_lowest_pair_eV": 0.11, "r2SCAN_activation_energy_eV": 2.91}, "directions": {"about": "These are r²SCAN's as relaxed, and those by extent count from form A. Directions and planes are in the conventional cell, and stand for their equivalents, which together may span more dimensions than one path does. All but the lowest had a lighter search, and so are upper bounds.", "r2SCAN_barriers_by_extent_of_travel_eV": {"within the (0 0 1) plane": 0.64, "in all three dimensions": 0.73}}, "path": {"about": "Structures and energies here are r²SCAN's as relaxed, before the final single points, and energies count from form A. A letter stands for all of a form's copies by symmetry, and a hop may be taken either way. Up to five of the lowest forms are listed, with those on the path. Other atoms than those named may lie well off their sites.", "forms": {"A": {"r2SCAN_energy_eV": 0.0, "is": "Mg on a site of Ti, with a site of Ti empty 2.9 Å from its own. Nearest to the guest are 11 Ti at 2.89 to 2.99 Å."}, "B": {"r2SCAN_energy_eV": 0.06, "is": "Mg on a site of Ti, with a site of Ti empty 2.9 Å from its own. Nearest to the guest are 11 Ti at 2.87 to 3.07 Å."}, "C": {"r2SCAN_energy_eV": 0.18, "is": "Mg on a site of Ti, with a site of Ti empty 4.1 Å from its own. Nearest to the guest are 12 Ti at 2.90 to 2.97 Å."}}, "hops": [{"hop": 1, "between": ["A", "A"], "largest_moves": "Ti by 3.0 Å", "r2SCAN_energies_along_it_eV": [0.0, 0.13, 0.43, 0.61, 0.64, 0.62, 0.43, 0.13, 0.0], "is_the_highest": true}, {"hop": 2, "between": ["A", "A"], "largest_moves": "Mg by 2.6 Å", "r2SCAN_energies_along_it_eV": [0.0, 0.12, 0.47, 0.61, 0.58, 0.37, 0.11, 0.0]}], "a_sequence_of_hops_that_repeats": [1, 2], "at_the_highest_saddle": "Nearest to the guest are 11 Ti at 2.81 to 3.01 Å."}, "r2SCAN_as_relaxed_by_sites_in_the_supercell_eV": {"96": 0.64}, "structures": {"about": "The cells are the host's r²SCAN ones. The atoms are those within 4.5 Å of the guest, in Å from it, as r²SCAN relaxed them. The saddle needn't lie beside the lowest form.", "space_group": "P6_3/mmc (194)", "conventional_cell_ang": [[2.935, 0.0, 0.0], [-1.468, 2.542, 0.0], [0.0, 0.0, 4.639]], "supercell_ang": [[11.742, 0.0, 0.0], [-5.871, 10.168, 0.0], [0.0, 0.0, 13.918]], "lowest_form": ["Mg 0.00 0.00 0.00", "Ti -1.56 -0.89 2.26", "Ti -0.01 1.80 2.26", "Ti 2.92 0.05 -0.11", "Ti 1.41 -2.55 -0.11", "Ti 1.47 -0.85 -2.38", "Ti -1.52 -0.83 -2.43", "Ti -1.51 -2.57 -0.14", "Ti -0.04 1.73 -2.43", "Ti 1.47 2.59 -0.14", "Ti -1.53 2.57 -0.11", "Ti -2.99 0.05 -0.11", "Ti -0.11 -3.35 2.22", "Ti 2.85 1.77 2.22", "Ti -2.96 1.71 2.23", "Ti -0.02 -3.37 -2.47", "Ti 2.91 1.71 -2.47", "Ti -2.98 1.72 -2.44", "Ti -0.06 0.04 4.46"], "highest_saddle": ["Mg 0.00 0.00 0.00", "Ti 0.04 -1.29 2.50", "Ti 0.00 1.67 -2.32", "Ti -1.50 -0.99 -2.28", "Ti 1.51 -0.99 -2.28", "Ti -2.91 -0.11 0.06", "Ti 2.91 -0.12 0.07", "Ti -1.50 2.50 0.00", "Ti 1.51 2.51 0.00", "Ti 0.01 1.68 2.45", "Ti -1.41 -2.65 0.06", "Ti 1.42 -2.65 0.06", "Ti -2.85 1.61 2.34", "Ti 2.86 1.61 2.34", "Ti -2.92 1.56 -2.32", "Ti 2.93 1.56 -2.32", "Ti 0.01 -3.51 -2.31", "Ti 0.01 -3.77 2.33"]}, "warnings_in_any_run_including_those_set_aside": {"cutoff_below_recommended": "The cutoff of 420 eV is below the recommended 500 eV.", "neb_end_point": "The first end point is at least 0.033 eV higher than another geometry on the same side of the energy maximum, so the barrier from this end point is underestimated."}, "run_times": ["a stretch of the search, which is many r²SCAN relaxations and elastic bands, in our DFT code, 3 runs (95 atoms): 3,490 to 6,811 s each on 16 vCPUs (AMD EPYC).", "r²SCAN single point, at the higher cutoff and on the finer mesh, in our DFT code, 8 runs (95 atoms): 187 to 305 s each on 16 vCPUs (AMD EPYC, Intel Xeon).", "r²SCAN relaxation and single point of a cell without the pair, in our DFT code, 3 runs (95 to 96 atoms): 350 to 453 s each on 16 vCPUs (AMD EPYC)."]}